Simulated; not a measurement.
{"formula": "Cr2Co3Ir3", "space_group": "Pm", "property": "Mössbauer parameters", "of": {"nucleus": "193Ir"}, "method": {"name": "r²SCAN", "program": "dft", "known_error": "These runs use the DFT code's usual PAW data, as the ground state did."}, "notes": ["The hyperfine field rests on the calculated magnetic order, leaves out its orbital and dipolar parts, which can be as large, and isn't given as a value. It has hardly been tested at this nucleus, and may be several times off.", "Spin–orbit coupling is left out, which can move the gradients at and beside Ir. In our tests it moved some heavy elements' by next to nothing, and Bi's in Bi₂Se₃ by over half.", "The gradients are those of the magnetic state, whose order, uneven filling of the orbitals or slight distortion can give a site a gradient or an asymmetry that the structure's symmetry forbids.", "Where the asymmetry is near 1, the signs and Vzz's axis say little.", "The remaining notes are on the crystal's structure and ground state.", "r²SCAN puts the magnetic metals Cr, Fe and Co too low in energy beside many of their compounds, so one that has been made can seem unstable, most of all where that element is among its competing phases.", "r²SCAN can give a metal moments that are too large, or that the real one lacks, and can choose the wrong order."], "structure": {"cell": {"a": 5.246, "b": 4.211, "c": 5.235, "beta": 118.4}, "sites": [["Cr", "1a", 0, 0, 0], ["Cr", "1b", 0.3253, 0.5, 0.6776], ["Co", "1a", 0.4977, 0, 0.5055], ["Co", "1a", 0.5076, 0, 1.0102], ["Co", "1b", 0.8184, 0.5, 0.1672], ["Ir", "1a", -0.0032, 0, 0.4917], ["Ir", "1b", 0.3285, 0.5, 0.1749], ["Ir", "1b", 0.8146, 0.5, 0.6714]], "relaxed_in": "r²SCAN", "starting_structure": "a calculated one from the Open Quantum Materials Database"}, "values": {"sites": {"Ir1": {"isomer_shift_mm_per_s": 1.05, "quadrupole_splitting_mm_per_s": 1.26, "Vzz_1e21_V_per_m2": 7.06, "asymmetry": 1.0, "contact_hyperfine_field_T": null}, "Ir2": {"isomer_shift_mm_per_s": 1.06, "quadrupole_splitting_mm_per_s": -2.0, "Vzz_1e21_V_per_m2": -12.3, "asymmetry": 0.58, "Vzz_axis": "towards a neighbouring Ir", "contact_hyperfine_field_T": null}, "Ir3": {"isomer_shift_mm_per_s": 1.11, "quadrupole_splitting_mm_per_s": 1.48, "Vzz_1e21_V_per_m2": 9.34, "asymmetry": 0.4, "Vzz_axis": "at 73° to its shortest bond (to Co)", "contact_hyperfine_field_T": null}}, "mean_isomer_shift_mm_per_s": 1.07}, "ground_state": {"method": "r²SCAN", "program": "dft", "energy_above_hull_meV_per_atom": 64, "magnetic_order": "ferrimagnetic"}, "notes_on_the_results": {"notes": ["The parameters are for atoms at rest. Velocities are for the γ ray of 73 keV. The splitting has the sign of eQVzz, for the ground level's tabulated quadrupole moment Q of +751 mb (Stone, IAEA, INDC(NDS)-0833, 2021). A site's number counts its element's sites in the structure's order.", "At Ir1 the asymmetry is so near 1 that the quadrupole splitting and Vzz have no sign.", "At Ir1 the calculation gives a contact hyperfine field of +38.8 T, counted as positive along the crystal's net spin moment.", "At Ir2 the calculation gives a contact hyperfine field of +38.1 T, counted as positive along the crystal's net spin moment.", "At Ir3 the calculation gives a contact hyperfine field of +44.3 T, counted as positive along the crystal's net spin moment.", "By Löwdin's projections in the DFT code, Ir1's d orbitals hold 8.02 electrons, and dxy + dx²−y² − (dxz + dyz)/2 − dz² is +0.04, with z along the axis of Vzz; Ir2's d orbitals hold 8.02 electrons, and dxy + dx²−y² − (dxz + dyz)/2 − dz² is +0.06, with z along the axis of Vzz; Ir3's d orbitals hold 7.97 electrons, and dxy + dx²−y² − (dxz + dyz)/2 − dz² is −0.03, with z along the axis of Vzz. These counts move charge from anions to cations, so they compare only between sites with like neighbours, and to about 0.03 electron. A positive imbalance makes Vzz more positive, but uneven p orbitals, which aren't counted, often outweigh it.", "The isomer shift is against Ir metal, from the density at the nucleus by a straight line that is fitted to the measured shifts of 7 sites. So few sites make the known error itself unsure, and five of them are complex ions, which we calculated in salts of our own choice."]}, "run_times": {"this_property": ["r²SCAN single point with electric field gradients (8 atoms, 3,780 k-points, spin-polarised): 7.2 min on 16 vCPUs (Intel Xeon).", "r²SCAN single point with electric field gradients on a coarser k-mesh as a check (8 atoms, 1,872 k-points, spin-polarised): 1.7 min on 16 vCPUs (Intel Xeon).", "r²SCAN single point (8 atoms, 900 k-points, spin-polarised): 2.5 min on 16 vCPUs (AMD EPYC).", "Together these used 3.0 vCPU-hours."]}}